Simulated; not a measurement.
{"formula": "LaCrAl5", "space_group": "P4/mmm", "property": "magnetocrystalline anisotropy and orbital moments", "method": {"name": "r²SCAN with spin–orbit coupling, in the projected form, by second variation, summed by tetrahedra", "program": "dft", "known_error": "On 20 ferromagnetic metals in our tests, given their measured structures and orders, it had the measured easy direction for 16 and the anisotropy constant within a factor of two for 10, but another order can reverse its sign. r²SCAN has no unique form for spins that can tilt. On 60 random magnets with small cells, in the DFT code but with smearing, older PAW data and coarser k-meshes, the spin–orbit part in its multicollinear form, which we trust less, differed from the projected form's by a median of 21%, and had the other sign for 6. In the projected form, second variation came within 10% of self-consistent runs for 56 of the 58 of those that had both."}, "notes": ["The anisotropy is for 0 K, and includes the dipolar energy. We haven't tested the orbital moments against measurements.", "An element's sites are numbered as they come in the structure.", "The remaining notes are on the crystal's structure and ground state.", "r²SCAN puts the magnetic metals Cr, Fe and Co too low in energy beside many of their compounds, so one that has been made can seem unstable, most of all where that element is among its competing phases.", "r²SCAN can give a metal moments that are too large, or that the real one lacks, and can choose the wrong order."], "structure": {"cell": {"a": 4.456, "c": 7.126}, "sites": [["La", "1a", 0, 0, 0], ["Cr", "1b", 0, 0, 0.5], ["Al", "1c", 0.5, 0.5, 0], ["Al", "4i", 0, 0.5, 0.3092]], "relaxed_in": "r²SCAN", "starting_structure": "a guess, made by putting other elements into a known structure and scaling its cell"}, "values": {"anisotropy_constant_MJ_per_m3": 0.19, "anisotropy_energy_meV_per_magnetic_atom": 0.17, "easy_axis": "c", "direction_is_clear_of_the_k_point_error": true, "orbital_moments_μB": {"spins along c": {"Cr": -0.012}, "spins along a": {"Cr": -0.006}}}, "ground_state": {"method": "r²SCAN", "program": "dft", "energy_above_hull_meV_per_atom": 193, "magnetic_order": "antiferromagnetic"}, "notes_on_the_results": {"notes": ["In the calculated order, spins are parallel out to 6.30 Å, and opposed in all of the Cr–Cr pairs at 7.13 Å and in all at 8.40 Å. The real crystal's pattern can be another.", "Spin–orbit coupling is added to the collinear state by second variation. In r²SCAN the spin moments within atomic spheres are Cr ±2.92, Al2 ±0.03 μB.", "The easy axis is c. Spins at right angles to it, along a, cost 0.169 meV per magnetic atom more, so K = 0.191 MJ/m³, to within about 0.010 from the k-points and how they are summed.", "In meV per magnetic atom, the energy along a less that along c is made of +0.213 from spin–orbit coupling in second variation with smearing, −0.002 from removing the smearing and −0.042 from the dipolar fields between the atoms (without a sample's shape). Half the change in each element's spin–orbit energy is La +0.085, Cr +0.102, Al +0.026. That splits what two elements cause together equally between them, and would add up to the first part if second order were exact.", "Orbital moments are means over a site's atoms, projected on orthogonalised (Löwdin) atomic orbitals, in second variation, and positive where parallel to the atom's spin.", "The dipolar part is summed over the spin density of the run without spin–orbit coupling. It leaves out each atom's field on itself, taking an atom to be all the points that lie nearest to it. With touching spheres as the atoms, it would be −0.044 meV per magnetic atom, in place of −0.042.", "In its projected form, r²SCAN sees the spin density only along the direction that is being tested, so a tilt of the spins away from that direction has no exchange field.", "The finest k-mesh has 1,152 points. The directions' energies are summed on it by tetrahedra, which have no smearing but converge more slowly with the k-mesh. The density, the spin and orbital moments and the elements' shares have a Gaussian smearing of 0.1 eV. The PAW data and the cutoff, of 528 eV, are the defaults of the DFT code."]}, "run_times": {"this_property": ["r²SCAN single point (14 atoms, 144 k-points, spin-polarised): 13 s on 4 vCPUs (Intel Xeon).", "NumPy and SciPy, dipolar sum over the spin density: 5 s on 4 vCPUs (Intel Xeon).", "r²SCAN single point with force-theorem magnetic anisotropy, continued from the converged state (14 atoms, 144 k-points, 1,152-point k-mesh for the non-self-consistent bands, spin-polarised): 2.2 min on 4 vCPUs (Intel Xeon).", "Together these used 10 vCPU-minutes."]}}